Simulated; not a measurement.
{"formula": "Y4C2BiSb", "space_group": "P-6m2", "property": "orbital make-up of the electronic states", "method": {"name": "r²SCAN, with Löwdin's projections of the states", "program": "our DFT code", "known_error": "In our tests on 61 crystals, our DFT code and VASP agreed within 0.05 eV on a centre and 1 point on a share nine times in ten, but another choice of orbitals often changes a share by 10 to 60% of itself, and typically moves a centre by 0.1 eV, or by 0.3 for an early metal's d and 0.7 for a metal's p."}, "notes": ["Our DFT code projects the states on free atoms' orbitals, made orthogonal by Löwdin's method, and our own script averages over energy, so counts and shares are approximate.", "A shell's centre is the mean energy of the middle 80% of its filled states, over all its element's atoms, and its marks are the means around their 10% and 90% points. Its count includes its share of the bonds, so a formally empty shell has one too.", "Energies are from the Fermi level, and states are counted down to −17 eV. A shell may have gaps between its marks, so its centre is a mean and needn't be a level. Weight in a distant band can pull a mark far out, and the centre too.", "Densities of states are of both spins, and are converged to about 5%, except beside narrow peaks and in dips. Those at the Fermi level are averaged over about 0.1 eV, so beside a steep edge they take in its tail.", "The rest of the states lies in shells that aren't named, such as most elements' outer s, or in no orbital, as between the atoms. Most metals' empty p shells aren't projected on, so their neighbours' counts and shares take in part of that weight.", "The d shell of Y is wide enough to take in part of the neighbours' states, so its weight in the filled states and at the Fermi level can be too high.", "These states are calculated without spin–orbit coupling, which would split Bi 6p and Sb 5p."], "structure": {"cell": {"a": 3.696, "c": 15.194}, "sites": [["Y", "2g", 0, 0, 0.3426], ["Y", "2h", "1/3", "2/3", 0.1684], ["C", "2i", "2/3", "1/3", 0.2535], ["Bi", "1a", 0, 0, 0], ["Sb", "1d", "1/3", "2/3", 0.5]], "relaxed_in": "r²SCAN", "starting_structure": "a calculated one from the Open Quantum Materials Database"}, "values": {"filled_shells": {"Y 4d": {"electrons_per_atom": 1.9, "centre_eV": null, "lower_mark_eV": null, "upper_mark_eV": -0.9}, "C 2p": {"electrons_per_atom": 3.4, "centre_eV": -1.77, "lower_mark_eV": -2.9, "upper_mark_eV": -1.3}, "Bi 6s": {"electrons_per_atom": 1.7, "centre_eV": -11.03, "lower_mark_eV": -12.0, "upper_mark_eV": -8.6}, "Bi 6p": {"electrons_per_atom": 3.5, "centre_eV": -2.61, "lower_mark_eV": -4.2, "upper_mark_eV": -0.9}, "Sb 5s": {"electrons_per_atom": 1.6, "centre_eV": -9.27, "lower_mark_eV": -10.4, "upper_mark_eV": -6.9}, "Sb 5p": {"electrons_per_atom": 3.6, "centre_eV": -2.55, "lower_mark_eV": -4.1, "upper_mark_eV": -0.8}}, "states_at_the_fermi_level_per_eV_per_atom": 0.29, "mean_states_per_eV_per_atom_in_ranges_from_the_fermi_level": {"−1.5 to 0 eV": 0.5, "−0.3 to 0 eV": 0.27, "0 to 0.3 eV": 0.29, "0 to 1.5 eV": 0.44}, "shares_at_the_fermi_level_percent": {"Y 4d": 63, "Sb 5p": 16, "Bi 6p": 15, "C 2p": 1, "the rest": 3}, "states_at_the_fermi_level_per_eV_per_atom_of_its_element": {"Y 4d": 0.37, "C 2p": 0.018, "Bi 6s": 0.01, "Bi 6p": 0.36, "Sb 5s": 0.008, "Sb 5p": 0.37}}, "ground_state": {"method": "r²SCAN", "program": "our DFT code", "energy_above_hull_meV_per_atom": 94, "magnetic_order": "none"}, "notes_on_the_results": {"notes": ["Part of Y 4d lies far down, among the s bands, which pull its lower mark down to −8.7 eV, and can pull its centre too, which comes out at −2.65 eV, so neither is given as a value.", "Within 1.5 eV of the Fermi level the density of states, per eV and atom and averaged over about 0.1 eV, is highest (2.49) at the lower end of that range. Within 1.5 eV of the Fermi level it is lowest (0.18) at −0.75 eV."]}, "run_times": {"this_property": ["Our DFT code, r²SCAN single point with density of states (8 atoms, 363 k-points, 2,000-point k-mesh for the density of states): 61 s on 4 vCPUs (AMD EPYC)."]}}